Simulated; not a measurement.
{"formula": "PbO2", "space_group": "C2/m", "property": "phonon spectrum", "method": {"name": "harmonic phonons by finite displacements in r²SCAN", "program": "The DFT code for the forces and phonopy 4.13 for the interpolation, with our own scripts for the force constants and sums", "known_error": "In our tests on crystals that r²SCAN makes metals without moments, the entropy at 298 K was typically 2% from the measured one and at worst 13% too low (13 crystals), the highest optical frequency at Γ, without any longitudinal shift, typically 4% and at worst 14% (14), and the zone's boundary wasn't tested."}, "notes": ["The force constants are from frozen waves at 6 distinct wavevectors, on a superlattice that is at least 6 Å across. The softest waves were calculated again with more k-points.", "The electrons are smeared by 0.15 eV, which weakens any anomaly that comes from the Fermi surface.", "The sums over the modes are given whether or not the crystal survives to each temperature, and leave out anharmonicity, thermal expansion and the electrons' part.", "The k-points can move a metal's low modes far: in our tests a denser mesh raised one by half in one metal, and made a large imaginary one real in another.", "An instability that the Fermi surface causes between the calculated wavevectors could be missed, as could a weak one to a uniform strain.", "The Debye temperature is that of a Debye spectrum with the same mean frequency, and can lie far from the usual one, which rests on the sound waves.", "Wavevectors q are in the reciprocal axes of the conventional cell.", "The vibrations are calculated without spin–orbit coupling, which can shift them with such heavy atoms."], "caution": "Some of these results are doubtful; see the notes after them.", "structure": {"cell": {"a": 15.581, "b": 3.396, "c": 5.018, "beta": 95.19}, "sites": [["Pb", "2a", 0, 0, 0], ["Pb", "4i", 0.3413, 0, 0.4544], ["O", "4i", 0.0903, 0, 0.351], ["O", "4i", 0.2335, 0, 0.7183], ["O", "4i", 0.4302, 0, 0.149]], "relaxed_in": "r²SCAN", "starting_structure": "a calculated one from the Open Quantum Materials Database"}, "values": {"has_imaginary_modes": false, "highest_frequency_cm-1": 647, "optical_frequencies_at_gamma_cm-1": [76, 83, 91, 109, 119, 153, 166, 174, 207, 273, 316, 352, 354, 365, 370, 392, 414, 423, 445, 446, 490, 503, 598, 636], "frequencies_at_zone_boundary_cm-1": {"q = (1, 0, 0)": [19, 44, 49, 76, 86, 87, 98, 119, 123, 164, 193, 249, 278, 317, 345, 357, 360, 389, 404, 414, 416, 458, 483, 496, 519, 620, 635], "q = (1, 0, 1/2)": [30, 40, 54, 69, 92, 98, 135, 143, 146, 176, 214, 214, 256, 322, 358, 368, 369, 373, 394, 425, 428, 430, 442, 511, 595, 604, 633], "q = (0, 0, 1/2)": [49, 51, 68, 77, 92, 93, 96, 135, 159, 167, 213, 223, 257, 326, 352, 361, 365, 375, 405, 421, 425, 433, 440, 509, 593, 606, 632], "q = (1/2, 1/2, 1/2)": [54, 58, 62, 103, 119, 123, 164, 171, 184, 188, 190, 208, 218, 318, 322, 354, 375, 425, 439, 447, 461, 475, 491, 530, 568, 580, 597], "q = (1/2, 1/2, 0)": [67, 68, 75, 100, 116, 119, 169, 179, 180, 196, 201, 210, 214, 303, 336, 377, 382, 443, 458, 462, 466, 490, 509, 524, 564, 568, 588]}, "dispersion_cm-1": {"(ζ, 0, 0)": {"ζ = 0": [0, 0, 0, 76, 83, 91, 109, 119, 153, 166, 174, 207, 273, 316, 352, 354, 365, 370, 392, 414, 423, 445, 446, 490, 503, 598, 636], "ζ = 1/2*": [11, 24, 46, 66, 85, 95, 105, 118, 134, 163, 188, 233, 275, 317, 349, 358, 358, 387, 388, 413, 430, 455, 457, 493, 506, 607, 640], "ζ = 1": [19, 44, 49, 76, 86, 87, 98, 119, 123, 164, 193, 249, 278, 317, 345, 357, 360, 389, 404, 414, 416, 458, 483, 496, 519, 620, 635]}, "(0, ζ, 0)": {"ζ = 0": [0, 0, 0, 76, 83, 91, 109, 119, 153, 166, 174, 207, 273, 316, 352, 354, 365, 370, 392, 414, 423, 445, 446, 490, 503, 598, 636], "ζ = 1/2*": [67, 67, 75, 105, 106, 124, 169, 177, 183, 193, 205, 210, 213, 317, 323, 378, 379, 444, 458, 463, 465, 490, 510, 524, 565, 569, 588], "ζ = 1": [19, 44, 49, 76, 86, 87, 98, 119, 123, 164, 193, 249, 278, 317, 345, 357, 360, 389, 404, 414, 416, 458, 483, 496, 519, 620, 635]}, "(0, 0, ζ)": {"ζ = 0": [0, 0, 0, 76, 83, 91, 109, 119, 153, 166, 174, 207, 273, 316, 352, 354, 365, 370, 392, 414, 423, 445, 446, 490, 503, 598, 636], "ζ = 1/4*": [19, 33, 55, 73, 92, 92, 115, 128, 147, 169, 188, 217, 268, 321, 350, 365, 366, 384, 385, 402, 436, 438, 443, 493, 553, 597, 641], "ζ = 1/2": [49, 51, 68, 77, 92, 93, 96, 135, 159, 167, 213, 223, 257, 326, 352, 361, 365, 375, 405, 421, 425, 433, 440, 509, 593, 606, 632]}}, "density_of_states": {"bin_width_cm-1": 40, "percent_of_modes": [2, 10, 8, 9, 11, 6, 2, 1, 7, 9, 9, 9, 5, 3, 6, 3, 0]}, "mean_frequency_cm-1": 299, "mean_frequency_by_element_cm-1": {"Pb": 128, "O": 384}, "debye_temperature_of_the_mean_frequency_K": 574, "widest_gap_cm-1": 25, "branch_groups": [{"branches": 13, "range_cm-1": [0, 278], "kinetic_energy_percent": {"Pb": 66, "O": 34}}, {"branches": 14, "range_cm-1": [303, 647], "kinetic_energy_percent": {"O": 97}}], "zero_point_energy_meV_per_atom": 55.6, "vibrational_free_energy_meV_per_atom": {"50 K": 55, "100 K": 52, "200 K": 39, "298 K": 18, "600 K": -86, "1000 K": -280}, "vibrational_entropy_J_per_K_mol_atoms": {"50 K": 3.0, "100 K": 8.0, "200 K": 17.1, "298 K": 24.6, "600 K": 40.1, "1000 K": 52.4}, "isochoric_heat_capacity_J_per_K_mol_atoms": {"50 K": 4.8, "100 K": 9.8, "200 K": 16.8, "298 K": 20.3, "600 K": 23.6, "1000 K": 24.4}, "isochoric_specific_heat_at_298_K_J_per_g_K": 0.255, "mean_on_site_force_constant_N_per_m": {"Pb": 296, "O": 159}, "rms_displacement_along_one_axis_at_298_K_Å": null, "rms_displacement_along_one_axis_at_0_K_Å": null, "rms_displacement_by_axis_at_298_K_Å": null}, "measured": ["Measured on PbO2 (P42/mnm): heat capacity 64.64 J/(mol K) (298 K).", "Measured on PbO2 (P42/mnm): highest zone-centre phonon 653 cm⁻¹ (Raman).", "Measured on PbO2 (P42/mnm): standard entropy 68.6 J/(mol K), or 22.87 J/(K·mol of atoms) (298 K).", "Measured on PbO2 (P42/mnm): standard entropy 68.6 J/(mol K), or 22.9 J/(K·mol of atoms) (298.15 K).", "Measured on PbO2 (P42/mnm): standard entropy 68.6 J/(mol K) (298.15 K)."], "ground_state": {"method": "r²SCAN", "program": "dft", "energy_above_hull_meV_per_atom": 45, "magnetic_order": "none"}, "notes_on_the_results": {"notes": ["No mode is imaginary at the wavevectors that were calculated. Between them the interpolation dips to 15i cm⁻¹ in a few modes, which is probably its own error. Calculated directly at q = (1/2, 0, −1/8), where it gave 12i, the lowest mode is 18 cm⁻¹.", "The zone's boundary is listed only where a wave doubles the cell. The softest mode there has 86% of its kinetic energy on Pb and 14% on O, and moves the atoms mostly along c. O moves furthest.", "The displacements are unsettled and may be far off, and the sums at 50 to 200 K are less sure than the rest, since they rest on the longest waves, which the interpolation makes too soft.", "It's calculated as a metal, without LO–TO splitting, so if the real crystal has a gap, the top of each band of modes may be too low.", "The dispersion's lines are in the reciprocal axes of the conventional cell, and run from Γ up to the wave that doubles the primitive cell. A point with * is interpolated, which is least sure for the lowest branches, and can make a real mode imaginary. On a superlattice under 10 Å across, a low mode with * can be off by half or more, as one was in our test of HfVGe. Here the interpolation may well make the lowest modes too soft.", "The remaining notes are on the crystal's structure and ground state.", "The crystal's relaxation moved far from the starting structure.", "The crystal lies 45 meV per atom above another structure of this formula, a measured one (COD 9014175) in space group P4_2/mnm.", "In r²SCAN, a gap as narrow as this crystal's is often half the real one, or less."]}, "run_times": {"this_property": ["r²SCAN single point, 102 runs: from 9 s (9 atoms, 560 k-points) to 7.1 min (72 atoms, 80 k-points) on 16 vCPUs, summing to 1.8 h.", "phonopy, phonon spectrum and thermal properties from given force constants (9 atoms): 2 s on 4 vCPUs (Intel Xeon).", "phonopy, phonon density of states from given force constants (9 atoms): 1 s on 4 vCPUs (Intel Xeon).", "phonopy, phonon dispersion from given force constants (9 atoms): 1 s on 4 vCPUs (AMD EPYC).", "Together these used 29 vCPU-hours."]}}